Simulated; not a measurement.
{"formula": "Nb3Co2Si", "space_group": "Fd-3m", "property": "relaxed structure and formation energy", "method": {"name": "r²SCAN", "program": "dft", "known_error": "On magnetic metals in our tests, it missed measured formation enthalpies by 0.08 eV per atom and volumes by 2% on average. Its competing phases and elements may have used one too. Put on one zero, their energies agreed within 0.13 meV per atom in nine of ten, but about one magnetic run in fifty ended in another state."}, "notes": ["A learned potential took the relaxation's first steps, and DFT finished it. No distortion of lower symmetry was looked for, except any that an order of spins or orbitals brings, so the crystal may be unstable against one.", "The hull is built from a list of measured and predicted phases of these elements, in the same method. Most of those were relaxed by a learned potential and then loosely by DFT, which in a few left the potential's cell as it was.", "In our tests the cohesive energies of 22 transition metals missed by 0.4 eV per atom on average, and a compound carries its elements' errors in proportion.", "The states at the Fermi level are averaged over about 0.1 eV.", "The formation energy is relative to bcc Nb, ferromagnetic fcc Co (lower in r²SCAN than its usual form) and diamond Si.", "Our list of phases has no other structure of this formula, so none was compared.", "r²SCAN puts the magnetic metals Cr, Fe and Co too low in energy beside many of their compounds, so one that has been made can seem unstable, most of all where that element is among its competing phases. In our tests, the formation energies of CoSb, Co₂P, Zr₂Co, HfCo₂, FeGe, FeSi and Cr₃Si lay about 0.1 to 0.2 eV per atom above measured ones, but those of Pt's alloys with Cr or Fe (CrPt₃, FePt, FePt₃ and Fe₃Pt) lay about as far below.", "r²SCAN can give a metal moments that are too large, or that the real one lacks, and can choose the wrong order."], "structure": {"origin_choice": 2, "cell": {"a": 11.143}, "sites": [["Nb", "48f", 0.4234, 0.125, 0.125], ["Co", "32e", 0.2057, 0.2057, 0.2057], ["Si", "16c", 0, 0, 0]], "relaxed_in": "r²SCAN", "before_relaxation": {"source": "a calculated one from the Materials Project", "space_group": "Fd-3m", "origin_choice": 2, "cell": {"a": 11.191}, "sites": [["Nb", "48f", 0.4236, 0.125, 0.125], ["Co", "32e", 0.2076, 0.2076, 0.2076], ["Si", "16c", 0, 0, 0]]}}, "values": {"formation_energy_eV_per_atom": -0.338, "energy_above_hull_meV_per_atom": 64, "cohesive_energy_eV_per_atom": 5.91, "band_gap_eV": 0.0, "states_at_fermi_level_per_eV_per_atom": 0.75, "unenhanced_sommerfeld_coefficient_mJ_per_K2_per_mol_of_atoms": 1.76, "density_g_per_cm3": 8.16, "volume_Å3_per_atom": 14.41, "magnetic_order": "ferromagnetic", "kind_of_order_is_decided_in_this_method": true, "net_moment_μB_per_formula_unit": 2.39, "dimensions_of_bonding": 3, "is_polar": false, "nearest_neighbours_Å": {"Co–Si": 2.4, "Nb–Co": 2.69}, "neighbours": {"Nb": "4 Co (2 at 2.69 and 2 at 2.74 Å), 2 Si at 2.76 Å and 8 Nb (4 at 2.89 and 4 at 3.18 Å)", "Co": "3 Si at 2.40 Å, 3 Co at 2.54 Å and 6 Nb (3 at 2.69 and 3 at 2.74 Å) [icosahedron]", "Si": "6 Co at 2.40 Å and 6 Nb at 2.76 Å [icosahedron]"}, "shortest_distances_of_other_pairs_Å": {"Si–Si": 3.94}, "lowest_mixture_of_other_formulas": [{"formula": "NbCo", "space_group": "Pm-3m", "share_of_atoms": 0.533, "formation_energy_eV_per_atom": -0.127, "structure_is_from": "the Materials Project"}, {"formula": "Nb5Si3", "space_group": "I4/mcm", "share_of_atoms": 0.267, "formation_energy_eV_per_atom": -0.738, "structure_is_from": "the Materials Project"}, {"formula": "NbCoSi", "space_group": "Pnma", "share_of_atoms": 0.2, "formation_energy_eV_per_atom": -0.69, "structure_is_from": "the Materials Project"}], "energy_above_that_mixture_meV_per_atom": 64}, "notes_on_the_results": {"notes": ["The relaxed crystal is itself among the listed phases, one from the Materials Project, and the Materials Project or the COD lists a sample in its space group."]}, "run_times": {"relaxation_and_ground_state": ["r²SCAN single point, 5 runs (24 atoms): from 13 s (5×5×5 k-mesh, light settings) to 40 s (5×5×5 k-mesh, spin-polarised, light settings) on 4 vCPUs (AMD EPYC), summing to 2.0 min.", "r²SCAN single point, 6 runs (spin-polarised): from 21 s (24 atoms, 7×7×7 k-mesh) to 5.5 min (96 atoms, 128 k-points) on 16 vCPUs (AMD EPYC), summing to 9.0 min.", "r²SCAN relaxation, 3 runs (spin-polarised, 5 steps): from 19 s (24 atoms, 5×5×5 k-mesh) to 3.2 min (96 atoms, 36 k-points) on 16 vCPUs (AMD EPYC), summing to 4.2 min.", "r²SCAN single point, 5 runs (spin-polarised, light settings): from 28 s (24 atoms, 5×5×5 k-mesh) to 7.3 min (48 atoms, 64 k-points) on 16 vCPUs (AMD EPYC), summing to 16 min.", "r²SCAN single point, 2 runs (spin-polarised, light settings): 23 min (48 atoms, 64 k-points) and 39 min (96 atoms, 32 k-points) on 32 vCPUs (Intel Xeon).", "r²SCAN single point, with its SCF unconverged (96 atoms, 32 k-points, spin-polarised, light settings): 20 min on 16 vCPUs (AMD EPYC).", "r²SCAN single point with band energies (24 atoms, 8×8×8 k-mesh, bands at 47 k-points, spin-polarised): 55 s on 16 vCPUs (AMD EPYC).", "Together these used 46 vCPU-hours."]}}